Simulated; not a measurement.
{"formula": "Li2PaPuCl8", "space_group": "P-1", "property": "magnetic ground state among collinear orders", "method": {"name": "r²SCAN+rVV10", "program": "dft", "known_error": "On compounds of Ce, Yb and the actinides in our tests, it told rightly whether a magnet has a net moment or is an antiferromagnet in 29 of 41, and gave moments to 30 of 43 that have no magnetic order."}, "notes": ["The moments are spins alone, and a site's is that within a sphere whose radius is about 0.4 of its atom's shortest bond.", "The values with spin–orbit coupling rest on a further run, with no atom moved and the spins started along c. All the others leave it out. A small change in an actinide's spin doesn't show that the coupling matters little.", "The polarisation is averaged over about 0.1 eV.", "Few compounds of Pa have been made, so a missing competing phase is likelier than usual.", "A partly filled 5f shell has several states in r²SCAN, and a calculation can end in one that is up to 0.1 eV per atom above the lowest, with another gap and another ranking of the magnetic orders.", "The moments on protactinium and plutonium are the spins alone, without the orbital moment, which opposes the spin and is usually as large or larger. The real moments on protactinium and plutonium, and their order, may be quite different, or they may vanish. With five 5f electrons plutonium's real moment is about 1 μB at most, and with six it is zero, so a larger spin here doesn't mean a larger real moment.", "r²SCAN+rVV10 can give a metal moments that are too large, or that the real one lacks, and can choose the wrong order."], "caution": "Some of these results are doubtful; see the notes after them.", "values": {"magnetic_order": "ferromagnetic", "kind_of_order_is_decided_in_this_method": false, "net_moment_μB_per_formula_unit": 7.0, "magnetisation_T": 0.25, "site_moments_μB": {"Pa": 1.24, "Pu": 5.14}, "spin_polarisation_at_fermi_level_percent": 100, "whole_band_gap_of_the_insulating_spin_eV": 5.24, "with_spin_orbit": {"sizes_of_spin_moments_μB": {"Pa": 1.16, "Pu": 4.96}, "net_spin_moment_μB_per_formula_unit": 6.77}, "without_it_on_the_same_k_points": {"sizes_of_spin_moments_μB": {"Pa": 1.24, "Pu": 5.14}, "net_spin_moment_μB_per_formula_unit": 7.0}, "list_of_orders": [{"order": "parallel spins", "energy_meV_per_magnetic_atom": 0}, {"order": "spins opposed in none of the Pa–Pu pairs at 4.19 Å, all of the Pa–Pa pairs at 6.37 Å and none at 6.54 Å", "energy_meV_per_magnetic_atom": 0.5}, {"order": "spins opposed in none of the Pa–Pu pairs at 4.19 Å, none of the Pa–Pa pairs at 6.37 Å and all at 6.54 Å", "energy_meV_per_magnetic_atom": 0.9}, {"order": "spins opposed in all of the Pa–Pu pairs at 4.19 Å, all of the Pa–Pa pairs at 6.37 Å and none at 6.54 Å", "energy_meV_per_magnetic_atom": 61}]}, "structure": {"cell": {"a": 6.37, "b": 6.536, "c": 8.389, "alpha": 107.14, "beta": 90.12, "gamma": 100.62}, "sites": [["Li", "2i", 0.4547, 0.6366, 0.6791], ["Pa", "1a", 0, 0, 0], ["Pu", "1b", 0, 0, 0.5], ["Cl", "2i", 0.1124, 0.7597, 0.1872], ["Cl", "2i", 0.1069, 0.7411, 0.6971], ["Cl", "2i", 0.3873, 0.2506, 0.0521], ["Cl", "2i", 0.4046, 0.2589, 0.5512]], "relaxed_in": "r²SCAN+rVV10", "starting_structure": "a calculated one from the Alexandria database"}, "ground_state": {"method": "r²SCAN+rVV10", "program": "dft", "energy_above_hull_meV_per_atom": 78}, "notes_on_the_results": {"notes": ["By their coarse meshes of k-points, the list's energies can be several meV off.", "The magnetic order is undecided, since the lowest states are too close to rank with confidence. One of them has opposed spins and no net moment, and the values are for another.", "This is the lowest state found from 14 collinear starts. The list's distances and energies, per Pa or Pu atom, are from rougher runs with fewer k-points, on the structure relaxed from parallel spins. With the full k-points, and relaxed only where that promised a gain, the best other state lies 0.5 meV per Pa or Pu atom higher. The list leaves out further states, from +1.3 up.", "It is a half-metal, with its gap in the minority spin. r²SCAN puts the filled 5f levels of protactinium and plutonium too high and the empty ones too low, which can close a gap, and then makes its magnetic order and spin polarisation unreliable. Such salts are usually insulators, so the real crystal may well have a gap.", "Spin–orbit coupling takes the ground state's density of states at the Fermi level from 0.29 to 0.40 per eV per atom."]}}